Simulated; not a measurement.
{"formula": "La6SnSb", "space_group": "P4/mmm", "property": "Bader charges", "method": {"name": "r²SCAN, with Bader's analysis of the density", "program": "our DFT code", "known_error": "In our tests on over 100 crystals, our DFT code's and VASP's mean charges of an element differed by 0.01 e in the median, and by about 0.3 e at most, in perchlorates, where our DFT code's match a calculation with all the electrons."}, "notes": ["Sites are numbered by element in the order of the structure's list, and are given only where an element's atoms differ by 0.05 e or more.", "A Bader charge is not an oxidation state: in a salt it's usually smaller, and in an alloy it also counts how the atoms share the space.", "Our own script averages the atoms' charges, and gives any maximum of the density on a bond between two like atoms of a non-metal or metalloid to those atoms.", "Electrons between the atoms, as in an electride, count as an atom's unless the density has a maximum there.", "The values leave out spin–orbit coupling."], "values": {"mean_charges_e": {"La": 0.61, "Sn": -1.87, "Sb": -1.79}, "charges_of_unlike_sites_e": {"La1": 0.64, "La2": 0.58, "La3": 0.61}, "mean_basin_volumes_Å3": {"La": 28.7, "Sn": 41.5, "Sb": 41.1}}, "structure": {"cell": {"a": 5.028, "c": 10.068}, "sites": [["La", "1a", 0, 0, 0], ["La", "1b", 0, 0, 0.5], ["La", "4i", 0, 0.5, 0.2507], ["Sn", "1c", 0.5, 0.5, 0], ["Sb", "1d", 0.5, 0.5, 0.5]], "relaxed_in": "r²SCAN", "starting_structure": "a calculated one from the Alexandria database"}, "ground_state": {"method": "r²SCAN", "program": "our DFT code", "energy_above_hull_meV_per_atom": 45, "magnetic_order": "none"}, "run_times": {"this_property": ["Our DFT code, r²SCAN single point with Bader charges (8 atoms, 384 k-points): 22 s on 4 vCPUs (AMD EPYC)."]}}